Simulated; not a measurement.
{"formula": "MgHg2Se3", "space_group": "Imm2", "property": "spin–orbit splittings at the band edges", "method": {"name": "r²SCAN with spin–orbit coupling", "program": "dft", "known_error": "In our tests on 11 semiconductors with no atom heavier than tellurium, r²SCAN's split-off energies were typically 5% under the measured ones (in Carrier and Wei, arXiv:cond-mat/0403409), while its gaps are usually too narrow, and its spin splittings have had only one test against measurement (Sakano et al., arXiv:1205.3005)."}, "notes": ["The bands, and so the gap, were made self-consistent with spin–orbit coupling, with no atom moved."], "caution": "Some of these results are doubtful; see the notes after them.", "structure": {"cell": {"a": 4.312, "b": 12.858, "c": 6.047}, "sites": [["Mg", "2a", 0, 0, 0], ["Hg", "4d", 0, 0.3346, 0.0052], ["Se", "2b", 0, 0.5, 0.271], ["Se", "4d", 0, 0.162, 0.2475]], "relaxed_in": "r²SCAN+rVV10", "starting_structure": "a calculated one from the Alexandria database"}, "values": {"r²SCAN_gap_without_the_coupling_eV": 0.53, "r²SCAN_gap_with_the_coupling_eV": 0.45, "valence_top_at": "Γ", "conduction_bottom_at": "Γ", "valence_split_off_energy_eV": 0.27, "valence_spin_splitting_meV": 1, "valence_spin_splitting_coefficient_α_eV_Å": 0.1, "conduction_spin_splitting_meV": 0, "conduction_spin_splitting_coefficient_α_eV_Å": 0.16}, "ground_state": {"method": "r²SCAN+rVV10", "program": "dft", "energy_above_hull_meV_per_atom": 36, "magnetic_order": "none"}, "notes_on_the_results": {"notes": ["r²SCAN's gap with the coupling, 0.45 eV, is well under HSE06's with spin–orbit coupling, 0.87, which can make the spin splittings many times too large.", "Without the coupling, the valence edge at Γ has three levels within 124 meV. With it, the second pair of levels there lies 67 meV lower than the first, and the third 315 meV lower. That fits one threefold level which the crystal field has split, with a split-off energy of 267 meV, though the levels' orbitals weren't examined.", "Without the coupling, the conduction edge isn't a threefold level that lies clear of the other bands, so it gets no split-off energy.", "Spins at the valence edge: the band's two branches lie within 1 meV of each other. Near Γ they part by 2αk, with a linear coefficient α of 0.10 eV Å across [0 0 1] and next to nothing along it. The spins circle round the point at right angles to k, in Rashba's pattern. Their component along any one axis makes up at most 55% of their squared length, with each direction of k weighted by its splitting squared.", "Spins at the conduction edge: the band's two branches lie within 1 meV of each other. Near Γ they part by 2αk, with a linear coefficient α of 0.16 eV Å along [0 1 0], 0.05 along [1 0 0], and next to nothing at right angles to both. The spins keep mostly to one axis, along [1 0 0]. Their component along it makes up 91% of their squared length, with each direction of k weighted by its splitting squared.", "The remaining notes are on the crystal's structure and ground state.", "In r²SCAN+rVV10, a gap as narrow as this crystal's is often half the real one, or less."]}, "run_times": {"this_property": ["r²SCAN single point, 2 runs (6 atoms): 9 s (72 k-points) and 21 s (240 k-points) on 4 vCPUs.", "r²SCAN single point with band energies, 2 runs (6 atoms, 135 k-points): 14 s (bands at 4 k-points) and 38 s (bands at 136 k-points) on 4 vCPUs (Intel Xeon).", "r²SCAN+SOC single point with band energies (6 atoms, 120 k-points, with a search for the band edges): 85 s on 16 vCPUs (Intel Xeon).", "Together these used 28 vCPU-minutes."]}}